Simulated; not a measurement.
{"formula": "ScAl3C3", "space_group": "P6_3/mmc", "property": "surface energy and band edges", "of": {"face": "(1 0 -1 1)", "terminations": ["Al, with Sc at 0.11 Å and C at 0.34 Å beneath it as cut", "Al, with C at 0.34 Å beneath it as cut"]}, "method": {"name": "r²SCAN on a slab", "program": "dft"}, "notes": ["The cut isn't flat, but goes round some atoms.", "The cut breaks 10.6 Al–C (1.93 to 2.06 Å) and 8.8 Sc–C (2.42 Å) bonds per nm², for the two new faces together.", "The slab's two sides differ, so its energy and stress are their means, and any pair of numbers is in the order of the terminations.", "The slab is bare and stoichiometric. A learned potential (PET-OMat) chose its cut.", "The remaining notes are on the crystal's structure and ground state.", "In an intermetallic compound, boride, carbide or silicide of a transition metal, the gap in r²SCAN can be too wide as well as too narrow."], "caution": "Some of these results are doubtful; see the notes after them.", "values": {"mean_surface_energy_J_per_m2": null, "ionisation_energy_eV": null, "electron_affinity_eV": null}, "structure": {"cell": {"a": 3.346, "c": 16.722}, "sites": [["Sc", "2a", 0, 0, 0], ["Al", "2c", "1/3", "2/3", 0.25], ["Al", "4f", "1/3", "2/3", 0.6295], ["C", "2d", "1/3", "2/3", 0.75], ["C", "4f", "1/3", "2/3", 0.0869]], "relaxed_in": "r²SCAN", "starting_structure": "a measured one from the Crystallography Open Database", "slab": {"atoms": 84, "thickness_A": 17.1, "surface_cell": {"a": 3.35, "b": 17.05, "gamma": 84.4}}}, "ground_state": {"method": "r²SCAN", "program": "dft", "energy_above_hull_meV_per_atom": 0, "magnetic_order": "none"}, "notes_on_the_results": {"notes": ["As cut, the slab seems to have an electric field inside, from a polar cut or from charge that passes between its sides, and it wasn't relaxed. Another termination of this face needn't have one. Such a field tilts a slab's levels, and makes its energy depend on its thickness. So its figures are unreliable, and none is given as a value."], "on_the_method": {"known_error": "None applies, since it gives no value."}}, "run_times": {"this_property": ["The learned potential PET-OMat, first guess at the structure, which DFT may not use (14 atoms): 16 s on 4 vCPUs (AMD EPYC).", "The learned potential PET-OMat, screening and relaxations of candidate slabs, 5 runs: from 2.2 min (at most 200 atoms, 1 face) to 6.9 min (at most 128 atoms, 13 faces) on 16 vCPUs (AMD EPYC), summing to 18 min.", "r²SCAN single point, 7 runs: from 9 s (14 atoms, 243 k-points) to 25 s (14 atoms, 234 k-points) on 4 vCPUs (AMD EPYC), summing to 2.4 min.", "r²SCAN single point, 13 runs: from 7 s (14 atoms, 1,156 k-points) to 3.5 min (84 atoms, 68 k-points, cell with vacuum) on 16 vCPUs (AMD EPYC), summing to 9.4 min.", "r²SCAN relaxation in a fixed cell, 7 runs (cell with vacuum): from 13 s (28 atoms, 77 k-points, 2 steps) to 44 s (56 atoms, 77 k-points, 5 steps) on 16 vCPUs (AMD EPYC), summing to 3.5 min.", "r²SCAN single point with band energies, 3 runs (cell with vacuum): from 52 s (84 atoms, 18 k-points, bands at 23 k-points) to 84 s (56 atoms, 170 k-points, bands at 37 k-points) on 16 vCPUs (AMD EPYC), summing to 3.4 min.", "r²SCAN single point with band energies, 2 runs (14 atoms, bands at 1 k-point): 6 s (128 k-points) and 6 s (162 k-points) on 4 vCPUs (AMD EPYC).", "HSE06 single point (14 atoms, 128 k-points): 13 s on 16 vCPUs (AMD EPYC).", "HSE06 single point, 3 runs (cell with vacuum): from 3.7 min (28 atoms, 24 k-points) to 9.1 min (56 atoms, 5 k-points) on 16 vCPUs (AMD EPYC), summing to 21 min.", "Together these used 15 vCPU-hours.", "These runs were for 5 cuts of its faces together."]}}